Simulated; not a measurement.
{"formula": "Zr2BS", "space_group": "P6_3/mmc", "property": "optical response and colour of a metal", "method": {"name": "r²SCAN", "program": "dft", "known_error": "In our tests on 21 metals, its reflectance near 633 nm missed the measured one by 4 percentage points in the median, but by 19 to 28 in copper, TiN and AuAl₂, and in an earlier test by 38 in VN."}, "notes": ["The spectrum is that of independent particles, without local fields or spin–orbit coupling. The free electrons' damping isn't calculated, but taken as 0.1 eV. The transitions between bands are smeared by 0.1 eV, and their lifetimes, which would smooth peaks and dips, are left out.", "A reflectance is a flat surface's at normal incidence, and the colour is that of its mirror reflection in daylight. They and ε are means over polarisations. The film is free-standing and has that mean ε, and the sunlight is AM1.5G. The sphere is far smaller than the wavelength, and a value for a range is a mean over photon energy.", "The lowest plasmon is taken as the first energy at which ε₁ rises through zero with an ε₂ under 2, or under 5 if that zero is sharp. The strongest peak of energy loss can lie far higher. Over 8 eV ε₁ often grazes zero, so the plasmon can be many eV wide, and another zero could have counted. Its energy hasn't been tested against measurement."], "structure": {"cell": {"a": 3.522, "c": 12.32}, "sites": [["Zr", "4f", "1/3", "2/3", 0.6051], ["B", "2a", 0, 0, 0], ["S", "2c", "1/3", "2/3", 0.25]], "relaxed_in": "r²SCAN", "starting_structure": "a calculated one from the Open Quantum Materials Database"}, "values": {"unscreened_plasma_energy_of_free_electrons_eV": 4.07, "least_unscreened_plasma_energy_over_polarisations_eV": 1.56, "polarisation_of_plasmon_and_onset": "across c", "lowest_plasmon_eV": 19.44, "interband_onset_eV": null, "reflectance_percent": {"450 nm": 36, "550 nm": 38, "633 nm": 44, "650 nm": 45}, "permittivity_at_633_nm": {"ε1": 4.6, "ε2": 14}, "interband_ε2": {"0.5 eV": 1.9, "0.75 eV": 2.6, "1 eV": 4.3, "1.25 eV": 11, "1.5 eV": 17, "2 eV": 13, "3 eV": 11, "5 eV": 8.5}, "colour_CIELAB": {"L*": 69, "a*": 5, "b*": 4, "C*": 6}, "sunlight_absorbed_by_an_opaque_piece_percent": 54, "daylight_through_a_10_nm_film_percent": 36, "width_of_hyperbolic_range_eV": 0.5, "absorption_of_a_small_sphere_in_water_um2_per_um3": {"400 to 700 nm": 15, "700 to 1350 nm": 7.1}, "mean_interband_ε2_from_800_to_2500_nm": 7.4}, "ground_state": {"method": "r²SCAN", "program": "dft", "energy_above_hull_meV_per_atom": 0, "magnetic_order": "none"}, "notes_on_the_results": {"notes": ["The free electrons' plasma energy is 4.07 eV (4.9 across c and 1.6 along c). The plasmon is given for light polarised across c, where the crystal conducts best. That polarisation's ε₁ first rises through zero at 1.08 eV, but with an ε₂ of 8.5 that is too damped to count as a plasmon. The lowest zero that is sharp, or has little loss, is the plasmon at 19.44 eV.", "Up to 8 eV, the mean ε₂ of the transitions between bands has local peaks of 17 at 1.6 eV, 11 at 3.9 eV and 10 at 6.0 eV. For light polarised across c, the ε₂ of the transitions between bands is already over 1 at 0.3 eV, the lowest energy that is looked at, so no onset is given. A clear window, in which it stays under 1 just above the plasmon, is looked for only where the plasmon lies under 5 eV.", "At 633 nm, depending on the polarisation, it reflects 42% across c and 48% along c, a contrast of 6 points.", "Between 0.5 and 5 eV, a small sphere of it in water absorbs with its most prominent peak at 1.02 eV, where its cross-section for each volume is 9.0 μm² per μm³ and ε is −2.9 + 8.1i for the polarisation that absorbs most. By 5 eV that cross-section has risen further, to 43. The sphere's plasmon needs ε₁ near −3.5 and a small ε₂.", "From 0.42 eV to 0.92 eV the crystal is hyperbolic: ε₁ is negative for one polarisation and positive for another, and in both larger in size than ε₂. The loss matters least at 0.51 eV, where ε is −70 + 19i across c and 11 + 2.8i along c. Its lower end is set by the positive ε₁, and just beyond it ε is 5.4 + 5.6i along c. Its upper end is set by the negative ε₁, and just beyond it ε is −7.9 + 7.9i across c."]}, "run_times": {"this_property": ["r²SCAN single point with independent-particle optics (8 atoms, 576 k-points, 94 bands, k·p interpolation between the k-points): 49 s on 4 vCPUs (AMD EPYC)."]}}